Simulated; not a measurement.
{"formula": "WCoRu", "space_group": "Ima2", "property": "Bader charges", "method": {"name": "r²SCAN, with Bader's analysis of the density", "program": "our DFT code", "known_error": "In our tests on over 100 crystals, our DFT code's and VASP's mean charges of an element differed by 0.01 e in the median, and by about 0.3 e at most, in perchlorates, where our DFT code's match a calculation with all the electrons."}, "notes": ["A Bader charge is not an oxidation state: in a salt it's usually smaller, and in an alloy it also counts how the atoms share the space.", "Our own script averages the atoms' charges, and gives any maximum of the density on a bond between two like atoms of a non-metal or metalloid to those atoms.", "Electrons between the atoms, as in an electride, count as an atom's unless the density has a maximum there.", "The values leave out spin–orbit coupling.", "The remaining notes are on the crystal's structure and ground state.", "r²SCAN puts the magnetic metals Cr, Fe and Co too low in energy beside many of their compounds, so one that has been made can seem unstable, most of all where that element is among its competing phases."], "caution": "The crystal's structure or ground state is in some doubt; see the notes after the results.", "structure": {"cell": {"a": 4.667, "b": 5.905, "c": 5.768}, "sites": [["W", "4b", 0.25, 0.1536, 0], ["Co", "4a", 0, 0, 0.3493], ["Ru", "4b", 0.25, 0.652, 0.2067]], "relaxed_in": "r²SCAN", "starting_structure": "a calculated one from the Alexandria database"}, "values": {"mean_charges_e": {"W": 0.78, "Co": -0.41, "Ru": -0.37}, "mean_basin_volumes_Å3": {"W": 14.0, "Co": 10.6, "Ru": 15.2}}, "ground_state": {"method": "r²SCAN", "program": "our DFT code", "energy_above_hull_meV_per_atom": 119, "magnetic_order": "ferromagnetic", "kind_of_order_is_decided_in_this_method": false}, "notes_on_the_results": {"notes": ["The remaining notes are on the crystal's structure and ground state.", "The magnetic order is undecided, since the lowest states are too close to rank with confidence. DFT often gives a metal weak moments that the real one lacks, so this one's may not be real."]}, "run_times": {"this_property": ["Our DFT code, r²SCAN single point with Bader charges (6 atoms, 1,440 k-points, spin-polarised): 71 s on 16 vCPUs (AMD EPYC)."]}}